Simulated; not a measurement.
{"formula": "La2MnIr4Si3", "space_group": "P-4m2", "property": "magnetic ground state among collinear orders", "method": {"name": "r²SCAN", "program": "dft", "known_error": "On metals of V to Ni other than oxides and halides in our tests, it told rightly whether a magnet has a net moment or is an antiferromagnet in 82 of 96, made strong magnets' net moments 14% too large on average, and gave moments to 13 of 22 that have no magnetic order. Its competing phases and elements may have used any of our builds. Put on one zero, their energies agreed within 0.13 meV per atom in nine of ten, but about one magnetic run in fifty ended in another state."}, "notes": ["The moments are spins alone, and a site's is that within a sphere whose radius is about 0.4 of its atom's shortest bond.", "The values with spin–orbit coupling rest on a further run, with no atom moved and the spins started along c. All the others leave it out.", "Plain r²SCAN's moments in the antiferromagnetic metals that we tested were about right where the measured ones are large, but 1 to 2 μB too high where those are about 2 μB or less. Plain r²SCAN also gives moments, small or large, to many metals that have no magnetic order."], "caution": "Some of these results are doubtful; see the notes after them.", "values": {"magnetic_order": "antiferromagnetic", "kind_of_order_is_decided_in_this_method": true, "net_moment_μB_per_formula_unit": 0.0, "site_moments_μB": {"Mn": [3.53, -3.53]}, "with_spin_orbit": {"sizes_of_spin_moments_μB": {"Mn": 3.5}}, "without_it_on_the_same_k_points": {"sizes_of_spin_moments_μB": {"Mn": 3.52}}, "list_of_orders": [{"order": "the ground state's order (spins opposed in all of the Mn–Mn pairs at 4.16 Å and all at 10.32 Å)", "energy_meV_per_magnetic_atom": -151}, {"order": "spins opposed in all of the Mn–Mn pairs at 4.16 Å and half at 10.32 Å", "energy_meV_per_magnetic_atom": -142}, {"order": "spins opposed in all of the Mn–Mn pairs at 4.16 Å and none at 10.32 Å", "energy_meV_per_magnetic_atom": -134}, {"order": "spins opposed in half of the Mn–Mn pairs at 4.16 Å and all at 10.32 Å", "energy_meV_per_magnetic_atom": -29}, {"order": "parallel spins", "energy_meV_per_magnetic_atom": 0}]}, "structure": {"cell": {"a": 4.177, "c": 10.203}, "sites": [["La", "2g", 0, 0.5, 0.2488], ["Mn", "1a", 0, 0, 0], ["Ir", "1c", 0.5, 0.5, 0.5], ["Ir", "1d", 0, 0, 0.5], ["Ir", "2g", 0, 0.5, 0.866], ["Si", "1b", 0.5, 0.5, 0], ["Si", "2g", 0, 0.5, 0.6242]], "relaxed_in": "r²SCAN", "starting_structure": "a calculated one from the Alexandria database"}, "ground_state": {"method": "r²SCAN", "program": "dft", "energy_above_hull_meV_per_atom": 0}, "notes_on_the_results": {"notes": ["By their coarse meshes of k-points, the list's energies can be several meV off.", "Spins are opposed in all of the Mn–Mn pairs at 4.18 Å and in none at 5.91 Å. The spins form alternating (111) layers, 2.8 Å apart.", "This is the lowest state found from seven collinear starts. The list's distances and energies, per Mn, are from rougher runs with fewer k-points, on the structure relaxed from parallel spins. With the two compared states relaxed and with the full k-points, this state lies 189 meV per Mn below parallel spins. The list leaves out further states, from −29 up."]}}